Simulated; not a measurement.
{"defect": "interstitial H", "place": "7.9 Å into the Si from interface 2, the lower (001) face of Si under HfSiO₄", "stack": "HfSiO₄ on Si(001)", "series": ["interstitial H in a stack of HfSiO₄ on Si(001), by its depth at interface 1, the upper (001) face of Si under HfSiO₄"], "model": "The clean cell has 234 atoms and is 10.9 × 10.9 Å in the plane. It repeats 17 Å of Si and 16 Å of amorphous HfSiO₄, with no vacuum. The cell is a periodic stack of 17 Å of Si(001), at its own r²SCAN lattice in the plane, and 16 Å of amorphous HfSiO₄, of about 5.5 g/cm³. The channel's two faces have 24 Si–O and 4 Si–H bonds, and 2 Si–Si between their own atoms. The film has just enough oxygen to close every shell. The learned potentials NEP89 and PET-MAD melted the film and cooled it over about 160 ps, with restraints that kept the faces' chosen bonds, the layers and a small dipole, and kept it from crystallising. It was chosen from several such quenches for a clean gap and a weak field in the channel, in r²SCAN. r²SCAN made and undid 24 defects in it, to let it settle, and relaxed its atoms and its period. A real interface has many local structures, and this is only one model.", "method": "Plane-wave PAW DFT in our DFT code, with waves that fade out about a cutoff of 510 eV and end at 561, the one k-point (¼, ¼, ¼) and 0.01 eV of Gaussian smearing. The meta-GGA r²SCAN and the screened hybrid HSE06 each relaxed all the atoms, at a fixed lattice. The learned potential PET-MAD, which knows no charge, relaxed 60 starts near this site and proposed 20 forms. Rough neutral single points, and then the relaxed states' orbitals, suggested which charges could be stable with the Fermi level between about -0.3 and 1.4 eV on HSE06's scale below. No charge past ±4 was tried, nor past ±2 in a cell that differs from the clean one only by an O atom or an added H. r²SCAN relaxed the likeliest forms, and some that were built by rule, with the charge +1, 0 or −1. In each charge that it held, it also relaxed any new form among the lowest two that another learned potential found from those forms and 32 or more distortions. That search had two rounds, whose starts and forms are counted together, repeats included. The second had more and other distortions, and handed up to twice as many forms to r²SCAN. HSE06 relaxed the lowest of them and further starts, with the charge +1, 0 or −1. Each charge's lowest state was then solved again, in every functional, with a free spin and a search for lower electronic states. A charge counts only if it stays at the defect. Its periodic images are removed by this study's own solution of Komsa and Pasquarello's model, with a Gaussian charge and a fitted dipole between layers of calculated permittivity, lined up at the far atoms. As a check, HSE06 relaxed each state again in a cell of twice the area, without that search. A layer's band edges are calculated apart, in the same functional on a k-mesh, and lined up by the potential at its inner atoms. They are the bulk material's, and lack a thin layer's confinement, though a monolayer's are those of the lone sheet. A crystal's have r²SCAN's shift from spin–orbit coupling, which nothing else has, and a glass's lie in the tails of its bands. No energy has vibrations or temperature.", "known_errors": "Against 10 measured levels of dangling bonds at Si and SiC under SiO₂, HSE06 was 0.58 eV off on average (28% of the gap). That failed our check, as it did no better between like cases than predicting no change. On Si its +1/0 levels were on average 0.31 eV too low (28%), and its 0/−1 levels 0.13 eV too high (12%). On SiC those of a C adatom over a second-layer C, which may not be the measured centre, were 2.01 eV too high (62%). Against 46 measured levels of main-group defects in bulk crystals, placed in the middle of such stacks' channels, HSE06 gave a value for 43, and was 0.13 eV off on average (7% of the gap). That missed our marks, but beat predicting no change between like cases. Against 24 measured levels of transition metals placed likewise, HSE06 was 0.18 eV off on average (13% of the gap). That passed our check. Against 9 measured levels in insulators, which are less surely assigned, HSE06 gave a value for 7, and was 0.54 eV off on average (8% of the insulator's calculated gap), mostly too low. That missed our marks, but beat predicting no change between like cases. Against 36 measured valence offsets at insulators, HSE06 was 0.73 eV off on average (36% of their size), mostly too low. That missed our marks, but beat predicting no change between like cases. HSE06's isotropic hyperfine couplings were a median of 22% from 9 measured ones. That missed our marks, but beat predicting no change between like cases. A 4×4 k-mesh moved r²SCAN's formation energies of seven defects by up to 0.03 eV (about 1%) in a stack on Si that is 12 Å wide, and a Si vacancy's by 0.18 eV (about 5%) in one of 11 Å. The search for forms had one round unless the method says two, and it can miss a lower one, above all in a glass. After one round, a harder search put some charge over 0.1 eV lower in r²SCAN in 18 of 70 random defects, by 0.55 eV on average (19% of those formation energies) and up to 1.3. After two, a third round did so in 8 of 50 others, by 0.47 eV on average (23% of those formation energies) and up to 1.0. A state with fewer than two unpaired electrons had our DFT code's light search for lower electronic states, and its standard one lowered none of 180 such states. In 139 defects, VASP's r²SCAN levels on the same structures differed by 0.02 eV on average (0.8% of the first layer's HSE06 gap).", "conventions": "Edges, levels and orbitals count from each functional's own valence edge of Si, where that layer comes nearest to the defect. A formation energy has the Fermi level there, and exchanges atoms with H₂ molecules. Atoms keep their numbers in the clean stack. The near atoms' places count from the defect's centre, with z across the layers. Each is at its periodic image nearest that, so a bond may cross the cell's edge. An IAO charge is an atom's charge in our DFT code's intrinsic atomic orbitals. A distortion includes any shift of whole layers against each other, which so small a cell can exaggerate.", "band_edges_eV": {"HSE06": {"Si": {"valence": 0.0, "conduction": 1.13}, "amorphous HfSiO₄": {"valence": -3.25, "conduction": 2.65}}, "HISS": {"Si": {"valence": 0.0, "conduction": 1.41}, "amorphous HfSiO₄": {"valence": -3.69, "conduction": 3.05}}, "TASK": {"Si": {"valence": 0.0, "conduction": 1.0}, "amorphous HfSiO₄": {"valence": -3.0, "conduction": 2.72}}, "r²SCAN": {"Si": {"valence": 0.0, "conduction": 0.76}, "amorphous HfSiO₄": {"valence": -2.71, "conduction": 2.04}}, "G₀W₀ from HSE06, in the bulk crystal, on HSE06's scale, with no like correction to the defect's levels": {"known_error": "G₀W₀'s edges aren't shown to be better than the hybrids'. It has no vertex terms or vibrations, its gap of Si is 1.41 eV, or 26% over the 1.12 measured at room temperature, and a start from r²SCAN made seven crystals' gaps 6 to 15% narrower.", "Si": {"valence": -0.55, "conduction": 0.86}}}, "lowest held charges as the Fermi level rises through the gap of Si": {"HSE06": ["+1", "−1"], "HISS": ["+1", "−1"], "TASK": ["+1", "−1"], "r²SCAN": ["+1", "0", "−1"]}, "charge_transition_levels": [{"charges": "+1/0", "eV": {"HSE06": 0.83, "HISS": 1.1, "TASK": 0.62, "r²SCAN": 0.53}, "against Si": {"in the gap": ["HSE06", "HISS", "TASK", "r²SCAN"]}, "in_HSE06": {"both_charges_can_be_the_lowest": false, "mass_weighted_distortion_angstrom_root_u": 1.3, "from the edges of Si, eV": {"over_valence": 0.83, "under_conduction": 0.3}, "from the edges of amorphous HfSiO₄, eV": {"over_valence": 4.08, "under_conduction": 1.82}, "at the fixed atoms of charge +1": {"vertical_level_eV": 0.91, "relaxation_energy_eV": 0.09}, "at the fixed atoms of charge 0": {"vertical_level_eV": 0.75, "relaxation_energy_eV": 0.08}, "eV in a cell of twice the area": 0.93}}, {"charges": "+1/−1", "eV": {"HSE06": 0.78, "HISS": 1.07, "TASK": 0.62, "r²SCAN": 0.56}, "against Si": {"in the gap": ["HSE06", "HISS", "TASK", "r²SCAN"]}, "in_HSE06": {"both_charges_can_be_the_lowest": true, "mass_weighted_distortion_angstrom_root_u": 5.2, "note": "The two charges differ in their bonds, so the distortion and any relaxation energy include that rebonding, which may have a barrier.", "from the edges of Si, eV": {"over_valence": 0.78, "under_conduction": 0.35}, "from the edges of amorphous HfSiO₄, eV": {"over_valence": 4.03, "under_conduction": 1.87}, "eV in a cell of twice the area": 0.8}}, {"charges": "0/−1", "eV": {"HSE06": 0.73, "HISS": 1.03, "TASK": 0.62, "r²SCAN": 0.58}, "against Si": {"in the gap": ["HSE06", "HISS", "TASK", "r²SCAN"]}, "in_HSE06": {"both_charges_can_be_the_lowest": false, "mass_weighted_distortion_angstrom_root_u": 5.2, "note": "The two charges differ in their bonds, so the distortion and any relaxation energy include that rebonding, which may have a barrier.", "from the edges of Si, eV": {"over_valence": 0.73, "under_conduction": 0.4}, "from the edges of amorphous HfSiO₄, eV": {"over_valence": 3.98, "under_conduction": 1.92}, "at the fixed atoms of charge −1": {"vertical_level_eV": 0.3, "relaxation_energy_eV": 0.43}, "eV in a cell of twice the area": 0.66}}], "U = E(q+1) + E(q−1) − 2E(q), in eV, by q": {"0": {"HSE06": -0.1, "HISS": -0.06, "TASK": 0.0, "r²SCAN": 0.05}}, "charge_states": [{"charge": "+1", "formation_energy_eV": {"HSE06": 0.87, "HISS": 0.69, "r²SCAN": 1.06}, "in_HSE06": {"net_spin_moment_mu_B": 0, "atoms": [{"atom": "H235", "bonds_angstrom": {"Si44": 1.588, "Si55": 1.589}, "bond_angles_degrees": [166.3], "iao_charge": -0.14}, {"atom": "Si44", "bonds_angstrom": {"H235": 1.588, "Si50": 2.33, "Si36": 2.339, "Si37": 2.343}, "bond_angles_degrees": [96.8, 99.0, 106.6, 116.2, 116.3, 117.2], "iao_charge": 0.23, "iao_charge_in_the_clean_stack": 0.0}, {"atom": "Si55", "bonds_angstrom": {"H235": 1.589, "Si60": 2.342, "Si47": 2.344, "Si63": 2.347}, "bond_angles_degrees": [95.7, 102.1, 105.3, 115.0, 116.0, 118.1], "iao_charge": 0.23, "iao_charge_in_the_clean_stack": 0.0}], "new_bonds_angstrom": {"Si44–H235": 1.59, "Si55–H235": 1.59}, "broken_bonds_angstrom": {"Si44–Si55": 3.15}, "largest_move_of_a_host_atom_angstrom": {"within 5 Å": 0.4, "beyond": 0.04}, "localised_orbitals": [{"eV": 0.86, "spin": "both", "filling": 0.0, "share_on_the_near_atoms": 0.53, "largest_shares": {"Si44": 0.13, "Si55": 0.13, "H235": 0.07, "Si41": 0.03}}], "included_correction_for_periodic_images_eV": 0.05, "near_atoms_angstrom": {"H235": [0.08, -0.03, -0.11], "Si55": [0.88, -0.91, 0.94], "Si44": [-0.93, 0.93, -0.87], "Si36": [-2.14, -0.69, -2.06], "Si37": [0.67, 2.13, -2.09], "Si47": [2.1, -2.13, -0.65], "Si50": [-2.11, 2.09, 0.77], "Si63": [2.11, 0.72, 2.11], "Si60": [-0.76, -2.1, 2.11], "Si28": [-0.66, -2.02, -3.29], "Si31": [2.0, 0.67, -3.37], "Si40": [3.37, -0.68, -2.01], "Si54": [3.4, 2.05, 0.65], "Si52": [-2.06, -3.41, 0.65], "Si45": [2.02, 3.44, -0.67], "Si69": [0.69, 2.06, 3.41], "Si43": [-3.46, -2.02, -0.65]}}, "change of HSE06's formation energy in a cell of twice the area, eV": -0.01, "higher_forms_without_the_electronic_search": {"r²SCAN": [{"eV_higher": 0.03, "net_spin_moment_mu_B": 0, "new_bonds_angstrom": {"Si44–H235": 1.59, "Si50–H235": 1.58}, "broken_bonds_angstrom": {"Si44–Si50": 3.15}}, {"eV_higher": 0.08, "net_spin_moment_mu_B": 0, "new_bonds_angstrom": {"Si53–H235": 1.59, "Si58–H235": 1.58}, "broken_bonds_angstrom": {"Si53–Si58": 3.09}}]}}, {"charge": "0", "formation_energy_eV": {"HSE06": 1.7, "HISS": 1.79, "r²SCAN": 1.59}, "in_HSE06": {"net_spin_moment_mu_B": 1, "atoms": [{"atom": "H235", "bonds_angstrom": {"Si55": 1.624, "Si44": 1.628}, "bond_angles_degrees": [176.7], "iao_charge": -0.11}, {"atom": "Si44", "bonds_angstrom": {"H235": 1.628, "Si50": 2.303, "Si36": 2.324, "Si37": 2.327}, "bond_angles_degrees": [99.1, 99.4, 102.1, 116.2, 116.8, 117.9], "iao_charge": 0.07, "iao_charge_in_the_clean_stack": 0.0}, {"atom": "Si55", "bonds_angstrom": {"H235": 1.624, "Si47": 2.314, "Si60": 2.33, "Si63": 2.334}, "bond_angles_degrees": [100.1, 100.5, 100.9, 115.6, 116.7, 117.9], "iao_charge": 0.07, "iao_charge_in_the_clean_stack": 0.0}], "new_bonds_angstrom": {"Si44–H235": 1.63, "Si55–H235": 1.62}, "broken_bonds_angstrom": {"Si44–Si55": 3.25}, "largest_move_of_a_host_atom_angstrom": {"within 5 Å": 0.45, "beyond": 0.05}, "hirshfeld_spins": {"Si44": 0.19, "Si55": 0.19}, "hyperfine_couplings_MHz": [{"atom": "Si55", "isotope": "Si-29", "isotropic": -138.3, "principal_values": [-196.5, -109.3, -109.1]}, {"atom": "Si44", "isotope": "Si-29", "isotropic": -135.7, "principal_values": [-194.8, -106.2, -106.0]}, {"atom": "H235", "isotope": "H-1", "isotropic": -54.3, "principal_values": [-68.5, -68.4, -26.0]}, {"atom": "Si56", "isotope": "Si-29", "isotropic": -21.7, "principal_values": [-23.5, -21.6, -20.1]}], "localised_orbitals": [{"eV": 0.82, "spin": "up", "filling": 1.0, "share_on_the_near_atoms": 0.57, "largest_shares": {"Si44": 0.15, "Si55": 0.15, "H235": 0.09, "Si41": 0.03}}], "included_correction_for_periodic_images_eV": 0.0, "near_atoms_angstrom": {"H235": [0.0, 0.0, 0.0], "Si55": [0.92, -0.94, 0.95], "Si44": [-0.97, 0.97, -0.88], "Si36": [-2.15, -0.66, -2.05], "Si37": [0.65, 2.13, -2.08], "Si47": [2.1, -2.13, -0.64], "Si63": [2.12, 0.69, 2.11], "Si60": [-0.73, -2.12, 2.12], "Si50": [-2.12, 2.11, 0.75], "Si28": [-0.68, -2.01, -3.27], "Si31": [1.99, 0.68, -3.35], "Si40": [3.36, -0.68, -2.01], "Si54": [3.39, 2.04, 0.65], "Si52": [-2.05, -3.4, 0.65], "Si69": [0.7, 2.05, 3.4], "Si45": [2.02, 3.43, -0.67], "Si43": [-3.45, -2.02, -0.65]}}, "change of HSE06's formation energy in a cell of twice the area, eV": 0.1, "higher_forms_without_the_electronic_search": {"r²SCAN": [{"eV_higher": 0.06, "net_spin_moment_mu_B": 1, "new_bonds_angstrom": {"Si41–H235": 1.61, "Si50–H235": 1.63}, "broken_bonds_angstrom": {"Si41–Si50": 3.24}}, {"eV_higher": 0.18, "net_spin_moment_mu_B": 1, "new_bonds_angstrom": {"Si50–H235": 1.6, "Si58–H235": 1.67}, "broken_bonds_angstrom": {"Si50–Si58": 3.27}}, {"eV_higher": 0.28, "net_spin_moment_mu_B": 1, "new_bonds_angstrom": {"Si45–H235": 1.63}}]}}, {"charge": "−1", "formation_energy_eV": {"HSE06": 2.43, "HISS": 2.82, "r²SCAN": 2.17}, "in_HSE06": {"net_spin_moment_mu_B": 0, "atoms": [{"atom": "H235", "bonds_angstrom": {"Si44": 1.701}, "iao_charge": -0.24}], "new_bonds_angstrom": {"Si44–H235": 1.7}, "largest_move_of_a_host_atom_angstrom": {"within 5 Å": 0.35, "beyond": 0.07}, "localised_orbitals": [{"eV": 0.34, "spin": "both", "filling": 1.0, "share_on_the_near_atoms": 0.65, "largest_shares": {"H235": 0.17, "Si36": 0.16, "Si44": 0.07, "Si50": 0.05}}], "included_correction_for_periodic_images_eV": 0.04, "near_atoms_angstrom": {"Si44": [-0.51, 0.9, -0.43], "Si55": [0.68, -0.76, 0.73], "H235": [0.46, 1.83, 0.62], "Si36": [-1.97, -0.55, -1.89], "Si63": [2.03, 0.68, 2.02], "Si47": [2.04, -2.1, -0.64], "Si37": [0.67, 2.08, -2.07], "Si60": [-0.73, -2.08, 2.06], "Si50": [-2.14, 2.07, 0.76], "Si28": [-0.69, -2.0, -3.24], "Si40": [3.36, -0.7, -2.01], "Si31": [2.0, 0.67, -3.37], "Si54": [3.37, 2.03, 0.64], "Si43": [-3.4, -1.98, -0.68], "Si69": [0.68, 2.05, 3.37], "Si52": [-2.07, -3.4, 0.64], "Si45": [2.02, 3.42, -0.7]}}, "change of HSE06's formation energy in a cell of twice the area, eV": 0.03, "higher_forms_without_the_electronic_search": {"r²SCAN": [{"eV_higher": 0.04, "net_spin_moment_mu_B": 0, "new_bonds_angstrom": {"Si42–H235": 1.71}}]}}], "agreement_of_the_functionals": {"formation_energies_of_one_sign": "3 of 3"}, "run_times": ["r²SCAN relaxation in our DFT code, 29 runs (234 to 235 atoms): 93 to 1,264 s each on 16 vCPUs (AMD EPYC, AMD EPYC 9755, Intel Xeon, Intel Xeon 6975P-C, Intel Xeon Platinum 8259CL).", "search of the defect's forms with the learned potential PET-MAD, 2 runs (235 atoms): 390 to 393 s each on 16 vCPUs (AMD EPYC).", "r²SCAN single point with a search for lower states in our DFT code, 6 runs (234 to 235 atoms): 191 to 1,253 s each on 16 vCPUs (AMD EPYC, AMD EPYC 9755, Intel Xeon, Intel Xeon 6975P-C).", "r²SCAN rough single points on the proposed forms in our DFT code, 4 runs (235 atoms): 106 to 201 s each on 16 vCPUs (AMD EPYC, AMD EPYC 9755, Intel Xeon).", "relaxations with a learned potential, and not DFT, 6 runs (235 atoms): 5 to 11 s each on one shared H100.", "HSE06 relaxation in our DFT code, 4 runs (234 to 235 atoms): 419 to 1,246 s each on 16 vCPUs (AMD EPYC, AMD EPYC 9755).", "HSE06 single point with a search for lower states in our DFT code (234 atoms): 46 s on one H200.", "HSE06 single point with a search for lower states in our DFT code, 3 runs (235 atoms): 846 to 2,137 s each on 32 vCPUs (AMD EPYC, Intel Xeon).", "HISS single point with a search for lower states in our DFT code, 4 runs (234 to 235 atoms): 59 to 94 s each on one H100.", "TASK single point with a search for lower states in our DFT code, 3 runs (235 atoms): 15 to 16 s each on one H100.", "TASK single point with a search for lower states in our DFT code (234 atoms): 209 s on 16 vCPUs (AMD EPYC).", "HSE06 single point with a search for lower states in our DFT code, 3 runs (235 atoms): 42 to 55 s each on one H100.", "HSE06 relaxation in our DFT code (468 atoms): 43 s on one H200.", "HSE06 relaxation in our DFT code, 3 runs (469 atoms): 44 to 76 s each on one H100."]}